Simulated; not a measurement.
{"material": "amorphous SiO₂/largely crystalline HfO₂ with an oxide layer of 75% Mg and 25% La", "family": "dipole layers between amorphous silica and largely crystalline hafnia", "design": {"dopant": "La", "codopant": "Mg", "share": 75}, "added_cations_1e14_per_cm2": {"La": 1.81, "Mg": 5.44}, "method": "Learned potentials made this structure. NEP89 quenched the two films, and PET-MAD relaxed them, and then, with every mass set to 25 u, melted the middle of the stack at 5000 K, held it at 3200 K for 4.5 ps, cooled it to 1400 K in 9 ps and then to 100 K, and relaxed it. r²SCAN at 500 eV (PAW, Γ point, dipole correction) then relaxed it for up to 12 steps, towards 0.12 eV/Å. Atoms tagged 0 stayed where the potentials put them, and those tagged 2 moved as one body. The undoped stacks' and crystalline oxides' values were calculated beforehand in the DFT code, with the same PAW files. A threshold shift is the vacuum step of a blank, which is the same stack with a layer of HfO₂, less this stack's.", "check_against_measurements": "This method missed its check: for six elements, differences between mean shifts were 0.32 V off, where 0.25 was allowed and predicting no change gives 0.44. That supports a large change's direction, and not its size. The other quantities are unchecked.", "limits": "There is no silicon channel, gate metal or fixed charge, and the layer was put at the interface by hand. The potentials have no explicit long-range electrostatics. PET-MAD's energies favour large dipoles more than r²SCAN's do, so it probably exaggerates differences between layers. The slab's free faces can set its gap. The melt's height is fixed by an assumed volume for each oxide, which the added thickness mostly repeats.", "note": "This is one small glass. Its step scatters from glass to glass by 0.6 to 1.2 V, depending on the layer, so only the mean of many is a prediction. A state's shares are as the DFT code divides it among the atoms, and another division would give other shares.", "zero_of_the_shifts": "The blank only adds HfO₂ to HfO₂, which should shift nothing, yet its vacuum step lies 0.26 ± 0.05 V from that of the stack with no layer, for an unknown cause. So the zero of these shifts is unsure by about that much, and those from the blank were mostly more negative than the measured ones.", "threshold_shift_of_all_cells_V": {"mean": -0.414, "standard_error": 0.083, "cells": 127, "mean_from_the_stack_with_no_layer": -0.152}, "r2SCAN": {"vacuum_step_hafnia_less_silica_eV": -0.792, "slab_gap_eV": 4.365, "highest_filled_state_shares": {"O": 0.95, "Si": 0.0, "Hf": 0.04, "La": 0.0, "Mg": 0.0}, "lowest_empty_state_shares": {"O": 0.43, "Si": 0.03, "Hf": 0.13, "La": 0.39, "Mg": 0.02}, "threshold_shift_V": -0.379, "largest_force_left_eV_per_angstrom": 0.114, "dopants": {"La": {"effective_coordination_number": 4.84, "oxygen_bond_angstrom": 2.382, "share_of_its_oxygens_on_Si": 0.1, "share_of_its_oxygens_on_Hf": 0.9}, "Mg": {"effective_coordination_number": 4.18, "oxygen_bond_angstrom": 2.027, "share_of_its_oxygens_on_Si": 0.39, "share_of_its_oxygens_on_Hf": 0.74}}, "Si_O_Si_bridges": 43, "oxygens_on_one_Si": 10, "O_O_bonds": 0}, "structure_from_the_learned_potentials": {"cell_angstrom": [10.5, 10.5, 28.0], "elements": "O O O O O Si Si O O O O O O O Si O O Si O O O Si Si Si Si O O Si O O O Si O Si O O O O O O O Si O O O Si O Si O O Si Si O O Si O Si O O Si Si O O O Si O Si O O Si O Si Hf Hf Hf Hf Hf O O O O Hf O O Hf O Hf Hf Hf O O O O Hf O Hf O O O O O O O O O O O O O O O Hf Hf O Hf O Hf O O O Hf O Hf O O O O Hf O Hf O Hf Hf Hf O O O O O O O O O Hf La O O Mg O O O O O Mg O Mg Mg Mg Mg O La", "tags": "11101111001111100001111010001011000001101101100001000001001011000110000121212121212221212211122211122221221121121221221211112211111121221221221111111111111111111", "positions_angstrom": [[2.771, 8.407, 12.704], [2.493, 7.614, 10.22], [1.917, 4.873, 9.958], [6.349, 4.383, 5.571], [7.014, 8.845, 9.245], [3.248, 7.322, 11.637], [1.24, 5.46, 11.344], [4.839, 7.272, 11.331], [3.03, 7.819, 5.923], [0.044, 4.913, 8.301], [10.338, 0.224, 9.84], [5.796, 4.933, 11.321], [8.047, 9.421, 11.784], [6.396, 2.573, 12.674], [0.241, 0.825, 11.287], [4.617, 9.996, 6.091], [5.6, 1.878, 5.577], [1.66, 4.864, 8.357], [2.139, 3.711, 7.325], [2.722, 5.778, 12.177], [7.48, 7.067, 11.174], [6.6, 3.517, 11.393], [2.484, 8.897, 9.223], [7.954, 4.515, 5.835], [6.063, 6.402, 10.684], [3.749, 8.804, 8.272], [10.024, 2.492, 7.257], [2.183, 3.877, 5.704], [6.322, 2.785, 9.96], [4.959, 3.397, 7.65], [0.9, 3.129, 18.209], [9.521, 3.362, 11.259], [3.728, 3.622, 5.274], [8.817, 10.15, 5.971], [9.662, 0.844, 5.239], [1.021, 2.878, 5.109], [1.15, 9.013, 8.27], [3.842, 0.993, 12.077], [6.193, 6.435, 9.059], [2.187, 6.271, 7.762], [0.408, 6.739, 11.782], [3.032, 1.168, 10.75], [5.723, 0.973, 8.05], [9.468, 8.388, 9.695], [2.652, 10.203, 10.119], [6.803, 7.678, 8.122], [1.872, 5.429, 5.296], [10.202, 9.527, 8.754], [5.679, 7.827, 6.953], [0.436, 10.372, 12.574], [5.149, 3.364, 6.022], [10.038, 2.383, 5.629], [9.385, 9.998, 7.472], [8.171, 4.303, 7.45], [5.798, 0.552, 6.468], [3.811, 2.047, 9.61], [9.48, 3.697, 8.198], [8.848, 3.365, 5.089], [1.53, 1.792, 11.015], [4.233, 8.568, 6.758], [8.045, 8.48, 10.489], [9.331, 3.176, 9.678], [7.244, 10.468, 6.088], [8.555, 5.945, 5.318], [9.135, 7.288, 6.038], [1.558, 1.559, 15.635], [5.211, 2.306, 8.848], [8.223, 7.359, 7.397], [0.26, 7.228, 6.215], [1.817, 6.752, 6.251], [8.934, 8.699, 5.236], [10.303, 8.314, 15.57], [0.965, 1.381, 22.475], [7.823, 2.94, 17.516], [3.559, 3.132, 21.39], [10.309, 4.888, 18.673], [8.807, 6.631, 21.367], [4.02, 10.157, 19.259], [2.443, 4.88, 21.094], [9.347, 8.561, 16.894], [7.688, 4.882, 21.082], [2.62, 3.201, 16.274], [4.93, 3.136, 22.864], [7.372, 10.126, 22.9], [6.224, 1.38, 22.486], [9.179, 4.612, 17.019], [3.56, 6.633, 21.387], [7.783, 2.008, 14.025], [8.805, 10.131, 21.366], [2.116, 3.129, 22.911], [9.124, 1.34, 17.19], [3.173, 4.879, 17.363], [3.653, 6.705, 19.369], [6.224, 4.881, 22.484], [10.174, 3.131, 22.842], [0.969, 4.879, 22.477], [0.901, 6.604, 18.327], [9.022, 10.026, 19.223], [3.572, 1.489, 17.165], [4.969, 1.388, 20.905], [4.97, 8.382, 20.903], [7.373, 6.632, 22.898], [2.115, 6.632, 22.904], [1.509, 4.444, 15.054], [7.689, 8.381, 21.079], [10.216, 1.385, 20.885], [8.109, 0.112, 14.525], [8.965, 3.149, 19.245], [10.217, 8.385, 20.887], [9.518, 1.825, 11.772], [9.602, 2.659, 14.245], [6.226, 8.379, 22.482], [4.982, 8.414, 15.536], [7.372, 3.132, 22.9], [0.968, 8.382, 22.474], [6.122, 3.988, 17.879], [3.558, 10.134, 21.386], [4.928, 10.134, 22.858], [5.487, 6.571, 17.663], [2.114, 10.132, 22.908], [2.337, 10.403, 16.546], [5.648, 9.346, 13.787], [4.813, 1.424, 18.745], [3.318, 8.442, 17.205], [10.175, 6.632, 22.841], [4.929, 6.633, 22.863], [4.053, 3.786, 15.025], [4.739, 8.292, 18.627], [0.722, 6.986, 15.673], [4.593, 5.0, 18.763], [3.896, 3.118, 19.327], [7.567, 8.872, 13.68], [8.806, 3.132, 21.367], [10.416, 1.36, 18.69], [2.441, 1.384, 21.092], [10.217, 4.88, 20.889], [0.72, 9.64, 15.36], [2.444, 8.385, 21.094], [4.967, 4.886, 20.904], [9.052, 6.646, 19.263], [10.173, 10.137, 22.84], [7.688, 1.381, 21.089], [1.027, 10.224, 18.219], [10.181, 8.234, 18.766], [5.812, 5.199, 15.712], [8.145, 4.06, 11.725], [3.969, 6.684, 15.133], [0.673, 8.422, 12.762], [7.231, 3.133, 15.526], [5.991, 9.182, 17.228], [0.279, 4.208, 11.858], [6.663, 1.31, 18.08], [3.587, 9.861, 15.113], [7.821, 10.183, 17.542], [9.51, 8.092, 14.144], [2.35, 6.674, 16.869], [0.154, 0.883, 14.434], [3.056, 5.251, 14.117], [3.896, 10.019, 13.206], [6.766, 7.369, 14.9], [9.951, 4.978, 14.782]]}, "structure_after_r2SCAN": {"cell_angstrom": [10.5, 10.5, 28.0], "elements": "O O O O O Si Si O O O O O O O Si O O Si O O O Si Si Si Si O O Si O O O Si O Si O O O O O O O Si O O O Si O Si O O Si Si O O Si O Si O O Si Si O O O Si O Si O O Si O Si Hf Hf Hf Hf Hf O O O O Hf O O Hf O Hf Hf Hf O O O O Hf O Hf O O O O O O O O O O O O O O O Hf Hf O Hf O Hf O O O Hf O Hf O O O O Hf O Hf O Hf Hf Hf O O O O O O O O O Hf La O O Mg O O O O O Mg O Mg Mg Mg Mg O La", "tags": "11101111001111100001111010001011000001101101100001000001001011000110000121212121212221212211122211122221221121121221221211112211111121221221221111111111111111111", "positions_angstrom": [[2.845, 8.404, 12.639], [2.505, 7.605, 10.184], [1.959, 4.829, 9.937], [6.349, 4.383, 5.571], [7.008, 8.858, 9.229], [3.282, 7.303, 11.584], [1.283, 5.44, 11.305], [4.864, 7.252, 11.267], [3.03, 7.819, 5.923], [0.044, 4.913, 8.301], [10.331, 0.23, 9.818], [5.873, 4.934, 11.354], [8.148, 9.509, 11.696], [6.512, 2.473, 12.571], [0.245, 0.814, 11.265], [4.617, 9.996, 6.091], [5.6, 1.878, 5.577], [1.66, 4.864, 8.357], [2.139, 3.711, 7.325], [2.765, 5.759, 12.109], [7.497, 7.138, 11.205], [6.658, 3.498, 11.359], [2.483, 8.906, 9.218], [7.954, 4.515, 5.835], [6.118, 6.399, 10.692], [3.749, 8.804, 8.272], [10.024, 2.492, 7.257], [2.183, 3.877, 5.704], [6.34, 2.822, 9.91], [4.959, 3.397, 7.65], [1.161, 3.079, 18.009], [9.557, 3.348, 11.235], [3.728, 3.622, 5.274], [8.817, 10.15, 5.971], [9.662, 0.844, 5.239], [1.021, 2.878, 5.109], [1.15, 9.013, 8.27], [3.844, 1.026, 12.049], [6.264, 6.418, 9.069], [2.187, 6.271, 7.762], [0.451, 6.719, 11.716], [3.021, 1.185, 10.732], [5.723, 0.973, 8.05], [9.478, 8.363, 9.656], [2.649, 10.212, 10.11], [6.803, 7.678, 8.122], [1.872, 5.429, 5.296], [10.202, 9.527, 8.754], [5.679, 7.827, 6.953], [0.482, 10.36, 12.527], [5.149, 3.364, 6.022], [10.038, 2.383, 5.629], [9.385, 9.998, 7.472], [8.171, 4.303, 7.45], [5.798, 0.552, 6.468], [3.806, 2.054, 9.589], [9.48, 3.697, 8.198], [8.848, 3.365, 5.089], [1.512, 1.807, 10.974], [4.233, 8.568, 6.758], [8.067, 8.52, 10.452], [9.354, 3.146, 9.666], [7.244, 10.468, 6.088], [8.555, 5.945, 5.318], [9.135, 7.288, 6.038], [1.742, 1.459, 15.584], [5.21, 2.308, 8.841], [8.223, 7.359, 7.397], [0.26, 7.228, 6.215], [1.817, 6.752, 6.251], [8.934, 8.699, 5.236], [10.532, 8.217, 15.389], [1.23, 1.32, 22.241], [8.079, 2.886, 17.281], [3.824, 3.07, 21.156], [10.562, 4.834, 18.465], [9.073, 6.57, 21.133], [4.265, 10.095, 19.017], [2.708, 4.818, 20.861], [9.579, 8.469, 16.698], [7.953, 4.821, 20.848], [2.836, 3.105, 16.13], [5.195, 3.074, 22.63], [7.637, 10.064, 22.666], [6.489, 1.318, 22.252], [9.423, 4.554, 16.818], [3.825, 6.572, 21.153], [8.014, 1.898, 13.825], [9.071, 10.07, 21.132], [2.382, 3.067, 22.677], [9.398, 1.287, 16.934], [3.416, 4.807, 17.157], [3.927, 6.638, 19.14], [6.49, 4.82, 22.25], [10.44, 3.069, 22.608], [1.234, 4.817, 22.243], [1.147, 6.543, 18.108], [9.262, 9.979, 18.985], [3.85, 1.411, 16.958], [5.235, 1.326, 20.671], [5.235, 8.32, 20.669], [7.638, 6.57, 22.664], [2.38, 6.57, 22.67], [1.695, 4.309, 14.906], [7.954, 8.319, 20.845], [10.482, 1.323, 20.651], [8.208, 0.033, 14.482], [9.217, 3.076, 19.01], [10.482, 8.324, 20.653], [9.488, 1.801, 11.733], [9.829, 2.536, 14.127], [6.491, 8.317, 22.248], [5.169, 8.302, 15.346], [7.638, 3.071, 22.666], [1.234, 8.321, 22.241], [6.401, 3.951, 17.64], [3.823, 10.073, 21.152], [5.194, 10.073, 22.624], [5.698, 6.522, 17.382], [2.379, 10.07, 22.674], [2.61, 10.313, 16.419], [5.802, 9.219, 13.566], [5.091, 1.355, 18.524], [3.55, 8.354, 17.008], [10.441, 6.571, 22.607], [5.194, 6.571, 22.629], [4.253, 3.67, 14.84], [4.996, 8.227, 18.411], [0.936, 6.877, 15.438], [4.851, 4.935, 18.531], [4.175, 3.053, 19.09], [7.728, 8.799, 13.558], [9.071, 3.071, 21.133], [10.655, 1.292, 18.459], [2.706, 1.322, 20.858], [10.482, 4.818, 20.655], [0.988, 9.52, 15.205], [2.709, 8.324, 20.86], [5.232, 4.824, 20.67], [9.296, 6.583, 19.039], [10.438, 10.076, 22.606], [7.953, 1.319, 20.855], [1.269, 10.133, 18.059], [10.431, 8.175, 18.552], [6.02, 5.096, 15.473], [8.2, 4.077, 11.702], [4.14, 6.59, 14.917], [0.79, 8.418, 12.686], [7.504, 3.105, 15.282], [6.221, 9.12, 17.003], [0.324, 4.182, 11.822], [6.924, 1.253, 17.822], [3.839, 9.815, 14.97], [8.069, 10.132, 17.253], [9.687, 8.067, 13.988], [2.588, 6.594, 16.646], [0.331, 0.797, 14.44], [3.22, 5.127, 13.976], [4.057, 9.986, 13.075], [6.954, 7.26, 14.701], [10.138, 4.872, 14.597]]}, "run_times": ["melt and quench of 2 cells with the learned potential PET-MAD, 64 runs (161 atoms): 1,964 to 5,217 s each on 4 vCPUs (AMD EPYC, Intel Xeon).", "r²SCAN relaxation, 127 runs (161 atoms): 102 to 968 s each on 16 vCPUs (AMD EPYC, Intel Xeon).", "HSE06 single point, 4 runs (161 atoms): 380 to 702 s each on 16 vCPUs (AMD EPYC, Intel Xeon)."]}